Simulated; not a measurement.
{"formula": "Ba2YAg5Se6", "space_group": "C2/m", "property": "electric field gradients and quadrupole couplings", "method": {"name": "r²SCAN+rVV10", "program": "dft", "known_error": "In our tests on 74 crystals, 83 quadrupole couplings of various elements lay typically 10% from the measured ones, and within 25% four times in five, though small ones can be far off."}, "notes": ["The gradients are for atoms at rest. Vzz is the tensor's principal value of largest size. A coupling is the size of eQVzz/h, for the isotope's tabulated quadrupole moment Q (Stone, IAEA, INDC(NDS)-0833, 2021). A site's number counts its element's sites in the structure's order.", "The remaining notes are on the crystal's structure and ground state.", "r²SCAN+rVV10 puts Cu's and Ag's filled d levels too high, so such a compound's gap is typically 0.6 to 1.1 eV too narrow, and can close."], "caution": "Some of these results are doubtful; see the notes after them.", "values": {"sites": {"Ag1": {"Vzz_1e21_V_per_m2": -13.0, "asymmetry": 0.29}, "Ag2": {"Vzz_1e21_V_per_m2": 1.94, "asymmetry": 0.64}, "Ag3": {"Vzz_1e21_V_per_m2": 10.3, "asymmetry": 0.11}, "Ba": {"Vzz_1e21_V_per_m2": 2.67, "asymmetry": 0.4, "Vzz_axis": "at 51° to its shortest bond (to Se)", "isotope": "137Ba", "quadrupole_coupling_size_MHz": 15.2, "highest_NQR_line_MHz": 7.81}, "Y": {"Vzz_1e21_V_per_m2": 2.37, "asymmetry": 0.38}, "Se1": {"Vzz_1e21_V_per_m2": 5.39, "asymmetry": 0.93}, "Se2": {"Vzz_1e21_V_per_m2": 10.9, "asymmetry": 0.15}, "Se3": {"Vzz_1e21_V_per_m2": -3.22, "asymmetry": 0.57}}}, "structure": {"cell": {"a": 14.262, "b": 4.336, "c": 11.468, "beta": 93.48}, "sites": [["Ag", "2a", 0, 0, 0], ["Ag", "4i", 0.0243, 0, 0.2505], ["Ag", "4i", 0.3665, 0, 0.0388], ["Ba", "4i", 0.2523, 0, 0.7079], ["Y", "2d", 0, 0.5, 0.5], ["Se", "4i", 0.1296, 0, 0.4537], ["Se", "4i", 0.1632, 0, 0.0966], ["Se", "4i", 0.4166, 0, 0.2646]], "relaxed_in": "r²SCAN+rVV10", "starting_structure": "a guess, made by putting other elements into another crystal's structure, and relaxing or resizing it with learned potentials"}, "ground_state": {"method": "r²SCAN+rVV10", "program": "dft", "energy_above_hull_meV_per_atom": 0, "magnetic_order": "none"}, "notes_on_the_results": {"notes": ["Where the asymmetry is near 1, Vzz's sign and axis say little."]}, "run_times": {"this_property": ["r²SCAN+rVV10 single point with electric field gradients (14 atoms, 108 k-points): 16 s on 16 vCPUs (AMD EPYC)."]}}